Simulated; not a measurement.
{"formula": "ZnSc2Se4", "space_group": "Fd-3m", "property": "lattice thermal conductivity", "of": {"temperature_K": 600}, "method": {"name": "the phonons' Boltzmann equation with three-phonon, four-phonon and isotope scattering, and wave-like tunnelling between branches, on forces from r²SCAN", "program": "The DFT code, phono3py 4.13 and FourPhonon 1.3, with our own scripts for the force constants", "known_error": "In our test of r²SCAN near 300 K on 44 crystals that are bonded in three dimensions, it lay typically 13% above single crystals' measured values and 50% above polycrystals', and one in ten was off by a factor of 2."}, "notes": ["The crystal is taken as perfectly ordered, and any mixing of its elements on one kind of site, as in a solid solution, would usually lower the conductivity, and greatly if their masses differ widely.", "The conductivity is a mean over directions, for the perfect lattice as it is at 0 K, whether or not that survives to this temperature.", "The force constants were fitted to the forces in 44 randomly displaced supercells, with Born charges found by perturbation theory with r²SCAN.", "The strongest bonds set the cubic forces' share, which says little of a loosely held atom.", "The carriers' medians are weighted by the heat that each mode carries, and that of the free path needn't be the product of the other two. These medians follow whichever modes still carry the heat, so more scattering can raise them.", "Branches are counted from the lowest at each wavevector.", "The phonons' mesh has 729 wavevectors, and a listed mode's share of the heat is that of all its equivalent wavevectors together. The modes nearest Γ also stand for the longer waves that the mesh misses, so their shares, and those of the lowest frequencies, depend on the mesh.", "Tunnelling between branches is in the conductivity, and is left out of the shares of the heat and of the medians.", "Wavevectors q are in the reciprocal axes of the conventional cell."], "structure": {"origin_choice": 2, "cell": {"a": 10.999}, "sites": [["Zn", "8a", 0.125, 0.125, 0.125], ["Sc", "16d", 0.5, 0.5, 0.5], ["Se", "32e", 0.2545, 0.2545, 0.2545]], "relaxed_in": "r²SCAN", "starting_structure": "a calculated one from the Materials Project"}, "values": {"conductivity_W_per_m_K": 3.2, "isotopically_pure_conductivity_W_per_m_K": 3.2, "conductivity_in_100_nm_grains_W_per_m_K": 2.1, "frequency_below_which_heat_is_carried_in_100_nm_grains_cm-1": {"50%": 52, "90%": 141}, "percent_of_heat_by_the_lowest_three_branches_in_100_nm_grains": 70, "lattice_thermal_diffusivity_mm2_per_s": 1.9, "isochoric_heat_capacity_MJ_per_m3_K": 1.72, "heat_carriers": {"median_free_path_nm": 39, "median_speed_km_per_s": 2.3, "median_lifetime_ps": 15, "percent_of_heat_capacity_that_carries_half_the_heat": 0.79}, "frequency_below_which_heat_is_carried_cm-1": {"50%": 43, "90%": 111}, "percent_of_heat_by_frequency_cm-1": {"0 to 20": 16, "20 to 40": 32, "40 to 60": 26, "60 to 80": 9, "80 to 100": 5, "100 to 120": 4, "120 to 140": 2, "140 to 160": 2, "over 160": 5}, "percent_of_heat_by_branch": {"1": 25, "2": 32, "3": 23, "4": 1, "5": 2, "6": 3, "7 to 42": 15}, "modes_that_carry_the_most_heat": [{"branch": 3, "at": "q = (1/9, 1/9, 1/9)", "equivalent_wavevectors": 8, "frequency_cm-1": 29, "speed_km_per_s": 4.9, "lifetime_ps": 36, "percent_of_heat": 7.5}, {"branch": 1, "at": "q = (1/9, 1/9, 1/9)", "equivalent_wavevectors": 8, "frequency_cm-1": 14, "speed_km_per_s": 2.3, "lifetime_ps": 89, "percent_of_heat": 4.0}, {"branch": 2, "at": "q = (1/9, 1/9, 1/9)", "equivalent_wavevectors": 8, "frequency_cm-1": 14, "speed_km_per_s": 2.3, "lifetime_ps": 89, "percent_of_heat": 4.0}, {"branch": 3, "at": "q = (1/3, 1/9, 1/9)", "equivalent_wavevectors": 24, "frequency_cm-1": 52, "speed_km_per_s": 4.4, "lifetime_ps": 11, "percent_of_heat": 4.0}, {"branch": 1, "at": "q = (2/9, 0, 0)", "equivalent_wavevectors": 6, "frequency_cm-1": 18, "speed_km_per_s": 2.6, "lifetime_ps": 93, "percent_of_heat": 3.9}, {"branch": 2, "at": "q = (2/9, 0, 0)", "equivalent_wavevectors": 6, "frequency_cm-1": 18, "speed_km_per_s": 2.6, "lifetime_ps": 93, "percent_of_heat": 3.9}, {"branch": 2, "at": "q = (1/3, 1/9, 1/9)", "equivalent_wavevectors": 24, "frequency_cm-1": 28, "speed_km_per_s": 2.4, "lifetime_ps": 30, "percent_of_heat": 3.1}, {"branch": 3, "at": "q = (2/9, 2/9, 0)", "equivalent_wavevectors": 12, "frequency_cm-1": 46, "speed_km_per_s": 4.5, "lifetime_ps": 15, "percent_of_heat": 3.1}], "heat_capacity_weighted_anharmonic_linewidth_percent_of_frequency": 3.3, "cubic_forces_at_classical_thermal_displacements_percent_of_harmonic": 28, "four_phonon_percent_of_heat_carrying_phonons_scattering": 14, "tunnelling_percent_of_conductivity": 9}, "ground_state": {"method": "r²SCAN", "program": "dft", "energy_above_hull_meV_per_atom": 14, "magnetic_order": "none"}, "notes_on_the_results": {"notes": ["The conductivity would be 15% higher without four-phonon scattering, and 1% lower in the relaxation-time approximation.", "Our own correction for the longest sound waves, which phono3py's mesh samples poorly, gives 12% of the conductivity.", "The grains' walls are taken to scatter every phonon. The conductivity in grains includes 0.28 W/(m K) of tunnelling, which was calculated again with the walls' scattering added to the modes' widths.", "Tunnelling isn't calculated again for the mean values without four-phonon scattering and with one isotope of each element, but is held at 0.29 W/(m K).", "By the fitted force constants, the lowest optical mode at Γ is 74 cm⁻¹, with 70% of its kinetic energy on Se and 30% on Sc; and the lowest mode of the waves that double the cell, at L, is 48 cm⁻¹, moving the atoms mostly across the wavevector, with 70% of its kinetic energy on Se and 22% on Sc. A mode can be low because its atoms are heavy, so these shares needn't show which atom is held most loosely.", "A separate calculation of its harmonic spectrum, by frozen waves, found no imaginary mode at its own wavevectors.", "The remaining notes are on the crystal's structure and ground state.", "At its size, the gap in r²SCAN is typically 20 to 40% too narrow, by our tests, and can be under half the real one."]}, "run_times": {"this_property": ["Drawing of randomly displaced supercells: 1 s on 4 vCPUs (AMD EPYC).", "r²SCAN single point, 48 runs: from 13 s (42 atoms, 9 k-points) to 47 s (70 atoms, 12 k-points) on 16 vCPUs, summing to 20 min.", "r²SCAN DFPT permittivity and Born charges with their ground state (14 atoms, 5×5×5 k-mesh, 7×7×7 k-mesh for the density and further k-points of its own for the field's response): 2.0 min on 4 vCPUs (Intel Xeon 6975P-C).", "phono3py and FourPhonon, phonon Boltzmann transport with three-phonon scattering and randomly sampled four-phonon processes, after a fit of force constants to given forces (14 atoms, 729 three-phonon q-points): 1.9 min on 16 vCPUs (AMD EPYC).", "Together these used 5.9 vCPU-hours."]}}